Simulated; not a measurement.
{"formula": "Na2CaOsCl8", "space_group": "P2/m", "property": "Bader charges", "method": {"name": "r²SCAN+rVV10, with Bader's analysis of the density", "program": "our DFT code", "known_error": "In our tests on over 100 crystals, our DFT code's and VASP's mean charges of an element differed by 0.01 e in the median, and by about 0.3 e at most, in perchlorates, where our DFT code's match a calculation with all the electrons."}, "notes": ["Sites are numbered by element in the order of the structure's list, and are given only where an element's atoms differ by 0.05 e or more.", "A Bader charge is not an oxidation state: in a salt it's usually smaller, and in an alloy it also counts how the atoms share the space.", "Our own script averages the atoms' charges, and gives any maximum of the density on a bond between two like atoms of a non-metal or metalloid to those atoms.", "The values leave out spin–orbit coupling.", "The remaining notes are on the crystal's structure and ground state.", "Without a U, the gap in r²SCAN+rVV10 of a compound with moments on an open d shell can be several times too narrow.", "With spin–orbit coupling a gap in r²SCAN+rVV10 is usually too narrow, so it needn't be nearer the real one than the gap without.", "The magnetic orders were compared without spin–orbit coupling, which is strong on Os, and can change which is lowest.", "r²SCAN+rVV10 can choose the wrong magnetic order, or give one to a crystal that really has none."], "caution": "The crystal's structure or ground state is in some doubt; see the notes after the results.", "values": {"mean_charges_e": {"Na": 0.88, "Ca": 1.61, "Os": 1.54, "Cl": -0.61}, "charges_of_unlike_sites_e": {"Cl1": -0.82, "Cl2": -0.51, "Cl3": -0.56}, "mean_basin_volumes_Å3": {"Na": 9.2, "Ca": 13.6, "Os": 13.8, "Cl": 31.6}}, "structure": {"cell": {"a": 6.023, "b": 7.914, "c": 6.277, "beta": 90.96}, "sites": [["Na", "2i", 0, 0.2489, 0], ["Ca", "1g", 0.5, 0, 0.5], ["Os", "1h", 0.5, 0.5, 0.5], ["Cl", "2m", 0.2359, 0, 0.1672], ["Cl", "2n", 0.2836, 0.5, 0.1927], ["Cl", "4o", 0.2729, 0.2879, 0.6451]], "relaxed_in": "r²SCAN+rVV10", "starting_structure": "a calculated one from the Alexandria database"}, "ground_state": {"method": "r²SCAN+rVV10", "program": "our DFT code", "energy_above_hull_meV_per_atom": 62, "magnetic_order": "antiferromagnetic"}, "notes_on_the_results": {"notes": ["The remaining notes are on the crystal's structure and ground state.", "By the formula's charges, its Os has four 5d electrons, and in an octahedron spin–orbit coupling usually leaves such an ion with no moment (J = 0). So the real crystal may well have no moments on Os, and no order of them. In our tests K₂OsBr₆ and Ba₂YIrO₆ kept their moments even with the coupling, though both are really non-magnetic (Warzanowski et al., doi:10.1103/PhysRevB.108.125120, 2023; and Hammerath et al., arXiv:1707.06027, 2017)."]}, "run_times": {"this_property": ["Our DFT code, r²SCAN+rVV10 single point with Bader charges (24 atoms, 72 k-points, spin-polarised): 70 s on 16 vCPUs (Intel Xeon)."]}}